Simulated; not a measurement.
{"formula": "SrBiF5", "space_group": "C2/c", "property": "relaxed structure and formation energy", "method": {"name": "r²SCAN", "program": "dft", "known_error": "On oxides and halides in our tests, it missed measured formation enthalpies by 0.07 eV per atom and volumes by 1% on average. Its competing phases and elements may have used any of our builds. Put on one zero, their energies agreed within 0.13 meV per atom in nine of ten, but about one magnetic run in fifty ended in another state."}, "notes": ["A learned potential took the relaxation's first steps, and DFT finished it. No distortion of lower symmetry was looked for, except any that an order of spins or orbitals brings, so the crystal may be unstable against one.", "The values with spin–orbit coupling rest on a further run, with no atom moved. All the others leave it out. In our tests on four compounds of Pb, formation energies lay 0.12 eV per atom below measured enthalpies on average without the coupling, and 0.03 below with it.", "The hull is built from a list of measured and predicted phases of these elements, in the same method. Most of those were relaxed by a learned potential and then loosely by DFT, which in a few left the potential's cell as it was.", "Without spin–orbit coupling, which lowers free atoms of Tl, Pb, Bi and Po, the cohesive energy is too high.", "A label such as F1 counts that element's sites, in the structure's order.", "The formation energy is relative to fcc Sr (ferromagnetic in r²SCAN, unlike the real metal; the moments lower that metal by about 8 meV per Sr atom), rhombohedral Bi and F₂ molecules.", "Without spin–orbit coupling, the gap in r²SCAN of a compound of Pb, Bi or Po can be far wider than the real one, as it is in PbTe and Bi₂Te₃.", "With spin–orbit coupling a gap in r²SCAN is usually too narrow, so it needn't be nearer the real one than the gap without."], "structure": {"cell": {"a": 4.363, "b": 16.026, "c": 5.783, "beta": 92.67}, "sites": [["Sr", "4e", 0, 0.179, 0.25], ["Bi", "4e", 0, 0.4225, 0.25], ["F", "4e", 0, 0.8689, 0.25], ["F", "8f", 0.0069, 0.3076, 0.9949], ["F", "8f", 0.2439, 0.4582, 0.6082]], "relaxed_in": "r²SCAN", "before_relaxation": {"source": "a calculated one, made by putting other elements into a structure from the Materials Project or the Crystallography Open Database and relaxing it with the learned potential PET-OMat", "space_group": "C2/c", "cell": {"a": 4.427, "b": 16.177, "c": 5.889, "beta": 93.12}, "sites": [["Sr", "4e", 0, 0.1787, 0.25], ["Bi", "4e", 0, 0.4231, 0.25], ["F", "4e", 0, 0.872, 0.25], ["F", "8f", 0.0063, 0.3077, 0.9974], ["F", "8f", 0.2393, 0.4585, 0.6077]]}}, "values": {"formation_energy_eV_per_atom": -3.303, "energy_above_hull_meV_per_atom": 21, "cohesive_energy_eV_per_atom": 4.51, "band_gap_eV": 5.16, "gap_is_direct": true, "least_direct_gap_eV": 5.16, "density_g_per_cm3": 6.44, "volume_Å3_per_atom": 14.42, "magnetic_order": "none", "formation_energy_with_spin_orbit_eV_per_atom": -3.215, "band_gap_with_spin_orbit_eV": 4.31, "least_direct_gap_with_spin_orbit_eV": 4.31, "dimensions_of_bonding": 3, "is_polar": false, "nearest_neighbours_Å": {"Bi–F": 2.34, "Sr–F": 2.54}, "neighbours": {"Sr": "10 F (8 at 2.54 to 2.64 and 2 at 2.99 Å)", "Bi": "8 F (2 at 2.34, 4 at 2.35 and 2 at 2.36 Å) [BiF₈ square antiprism]", "F1": "2 Bi at 2.34 Å (137° apart) and 2 Sr at 2.99 Å", "F2": "1 Bi at 2.36 Å and 3 Sr (1 at 2.54, 1 at 2.58 and 1 at 2.64 Å)", "F3": "2 Bi at 2.35 Å and 1 Sr at 2.58 Å"}, "shortest_distances_of_other_pairs_Å": {"Bi–Bi": 3.81, "Sr–Bi": 3.9}, "lowest_mixture_of_other_formulas": [{"formula": "Sr4Bi3F17", "space_group": "P1", "share_of_atoms": 0.857, "formation_energy_eV_per_atom": -3.443, "structure_is_by_analogy": true}, {"formula": "BiF3", "space_group": "Pnma", "share_of_atoms": 0.143, "formation_energy_eV_per_atom": -2.612, "structure_is_from": "the Materials Project"}], "energy_above_that_mixture_meV_per_atom": 21}, "notes_on_the_results": {"notes": ["Through its 10 F, Sr shares faces with 2 Bi, edges with 6 Sr and 3 Bi, and corners with 2 Sr and 2 Bi. Through its 8 F, Bi shares faces with 2 Sr, edges with 3 Sr and 2 Bi, and corners with 2 Sr and 2 Bi.", "Another structure of this formula, one built by analogy with a form of SrSbF₅, in space group Pbcm, lies 12 meV per atom above the crystal.", "No moments survive from a start with parallel spins.", "The band gap is direct, at the zone-boundary point k = (0.5, 0.5, 0). Here k is in the reciprocal axes of the conventional cell."]}, "run_times": {"relaxation_and_ground_state": ["The learned potential PET-MAD, first guess at the structure, which DFT may not use (14 atoms): 16 s on 4 vCPUs (AMD EPYC).", "r²SCAN single point, 2 runs (14 atoms): 7 s (36 k-points) and 17 s (48 k-points, spin-polarised) on 4 vCPUs (AMD EPYC).", "r²SCAN single point (14 atoms, 216 k-points): 6 s on 16 vCPUs (AMD EPYC).", "r²SCAN relaxation (14 atoms, 48 k-points, 5 steps): 8 s on 16 vCPUs (AMD EPYC).", "r²SCAN single point with band energies (14 atoms, 48 k-points, bands at 121 k-points): 11 s on 16 vCPUs (AMD EPYC).", "r²SCAN single point with band energies, 2 runs (14 atoms, 48 k-points): 11 s (bands at 30 k-points) and 15 s (bands at 24 k-points) on 4 vCPUs (AMD EPYC).", "r²SCAN+SOC single point with band energies, 2 runs (14 atoms, 36 k-points): 11 s (with a search for the band edges over many further k-points) and 14 s (bands at 13 k-points) on 16 vCPUs (AMD EPYC).", "Together these used 18 vCPU-minutes."]}}